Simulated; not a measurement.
{"formula": "MgIrBr6", "space_group": "C2/m", "property": "electric field gradients and quadrupole couplings", "method": {"name": "r²SCAN+rVV10", "program": "dft", "known_error": "These runs use the DFT code's usual PAW data, as the ground state did."}, "notes": ["The gradients are for atoms at rest. Vzz is the tensor's principal value of largest size. A coupling is the size of eQVzz/h, for the isotope's tabulated quadrupole moment Q (Stone, IAEA, INDC(NDS)-0833, 2021). A site's number counts its element's sites in the structure's order.", "Spin–orbit coupling is left out, which can move the gradients at and beside Ir. In our tests it moved some heavy elements' by next to nothing, and Bi's in Bi₂Se₃ by over half.", "The gradients are those of the magnetic state, whose order, uneven filling of the orbitals or slight distortion can give a site a gradient or an asymmetry that the structure's symmetry forbids. Where it makes a site's atoms differ, the largest is given. An NQR line leaves out the hyperfine field of that order, which would split it.", "The gradient at Ir depends on how its open d shell is filled, which spin–orbit coupling, left out here, can change. In our tests on four salts of Fe with nearly degenerate d orbitals, the splittings were mostly 1.6 to 3 times too large.", "The remaining notes are on the crystal's structure and ground state.", "Without a U, the gap in r²SCAN+rVV10 of a compound with moments on an open d shell can be several times too narrow.", "The magnetic orders were compared without spin–orbit coupling, which is strong on Ir, and can change which is lowest.", "r²SCAN+rVV10 can choose the wrong magnetic order, or give one to a crystal that really has none."], "caution": "Some of these results are doubtful; see the notes after them.", "structure": {"cell": {"a": 6.459, "b": 11.008, "c": 6.378, "beta": 90.02}, "sites": [["Mg", "2a", 0, 0, 0], ["Ir", "2c", 0, 0, 0.5], ["Br", "4i", 0.3107, 0, 0.2756], ["Br", "8j", 0.1565, 0.1575, 0.7331]], "relaxed_in": "r²SCAN+rVV10", "starting_structure": "a calculated one from the Alexandria database"}, "values": {"sites": {"Mg": {"Vzz_1e21_V_per_m2": 0.34, "asymmetry": 0.93, "isotope": "25Mg", "quadrupole_coupling_size_MHz": 1.65, "highest_NQR_line_MHz": 0.44}, "Ir": {"Vzz_1e21_V_per_m2": -26.3, "asymmetry": 0.24, "Vzz_axis": "at 88° to its shortest bond (to Br)", "isotope": "191Ir", "quadrupole_coupling_size_MHz": 518, "highest_NQR_line_MHz": 261}, "Br1": {"Vzz_1e21_V_per_m2": 39.2, "asymmetry": 0.01, "isotope": "79Br", "quadrupole_coupling_size_MHz": 293, "highest_NQR_line_MHz": 146}, "Br2": {"Vzz_1e21_V_per_m2": 43.5, "asymmetry": 0.43, "isotope": "79Br", "quadrupole_coupling_size_MHz": 325, "highest_NQR_line_MHz": 167}}}, "ground_state": {"method": "r²SCAN+rVV10", "program": "dft", "energy_above_hull_meV_per_atom": 70, "magnetic_order": "antiferromagnetic", "kind_of_order_is_decided_in_this_method": false}, "notes_on_the_results": {"notes": ["By Löwdin's projections in the DFT code, Ir's d orbitals hold 7.60 electrons, and dxy + dx²−y² − (dxz + dyz)/2 − dz² is −0.37, with z along the axis of Vzz. These counts move charge from anions to cations, so they compare only between sites with like neighbours, and to about 0.03 electron. A positive imbalance makes Vzz more positive, but uneven p orbitals, which aren't counted, often outweigh it.", "The gradient at Ir is less sure than the known error says.", "Where the asymmetry is near 1, Vzz's sign and axis say little.", "The remaining notes are on the crystal's structure and ground state.", "The crystal's relaxation moved far from the starting structure.", "The magnetic order is undecided, since the lowest states are too close to rank with confidence.", "We don't give the band gap with spin–orbit coupling, which is in doubt."]}, "run_times": {"this_property": ["r²SCAN+rVV10 single point with electric field gradients (16 atoms, 432 k-points, spin-polarised): 43 s on 16 vCPUs (Intel Xeon).", "r²SCAN+rVV10 single point with electric field gradients on a coarser k-mesh as a check (16 atoms, 192 k-points, spin-polarised): 28 s on 16 vCPUs (Intel Xeon).", "r²SCAN+rVV10 single point (16 atoms, 192 k-points, spin-polarised): 79 s on 16 vCPUs (Intel Xeon).", "Together these used 40 vCPU-minutes."]}}